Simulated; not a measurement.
{"formula": "ScMnRuSi2", "space_group": "I-4m2", "property": "plasma frequency and Fermi velocity", "method": {"name": "r²SCAN", "program": "The DFT code and BoltzTraP2 26.3.1", "known_error": "In our tests on 28 metals, its plasma frequencies missed the measured ones by 13% in the median and were mostly too high, most of all in the magnets Fe and FeSn, at 1.7 and 2.6 times the measured."}, "notes": ["BoltzTraP2 interpolated the bands from 264 irreducible k-points. The sums over the Fermi surface are at 300 K, without spin–orbit coupling. The plasma frequency is Drude's, unscreened. All electrons are taken to have one mean free path λ, which isn't calculated. Correlations that make electrons heavier are left out.", "These are the figures of the magnetic order that is given, and can change much with that order.", "The remaining notes are on the crystal's structure and ground state.", "r²SCAN can give a metal moments that are too large, or that the real one lacks, and can choose the wrong order."], "values": {"plasma_frequency_eV": 3.79, "rms_fermi_velocity_1e5_m_per_s": 5.08, "resistivity_times_mean_free_path_1e-16_ohm_m2": 19.0, "lowest_plasma_frequency_eV": 3.62, "highest_plasma_frequency_eV": 4.11, "resistivity_times_mean_free_path_along_best_axis_1e-16_ohm_m2": 17.5, "resistivity_times_mean_free_path_along_worst_axis_1e-16_ohm_m2": 19.8, "spin_polarisation_of_current_percent": 39}, "structure": {"cell": {"a": 3.88, "c": 10.178}, "sites": [["Sc", "2a", 0, 0, 0], ["Mn", "2c", 0, 0.5, 0.25], ["Ru", "2d", 0, 0.5, 0.75], ["Si", "4e", 0, 0, 0.3848]], "relaxed_in": "r²SCAN", "starting_structure": "a calculated one from the Alexandria database"}, "ground_state": {"method": "r²SCAN", "program": "dft", "energy_above_hull_meV_per_atom": 18, "magnetic_order": "ferromagnetic"}, "notes_on_the_results": {"notes": ["The plasma frequency is 3.62 eV in the ab plane and 4.11 along c, with a root mean square of 3.79.", "The resistivity times λ is 19.8 × 10⁻¹⁶ Ω m² in the ab plane and 17.5 along c, with a harmonic mean of 19.0.", "The mean plasma frequency is 3.16 eV for the majority spin and 2.09 eV for the minority spin, which add in squares. In these sums the two spins have 0.24 and 0.09 states per eV and atom, with root-mean-square velocities of 4.95 and 5.42 × 10⁵ m/s. With one relaxation time, the current's spin polarisation is 39%, in favour of the majority spin."]}, "run_times": {"this_property": ["r²SCAN single point with band energies (5 atoms, 1,125 k-points, bands at 100 k-points, spin-polarised): 26 s on 4 vCPUs (AMD EPYC).", "r²SCAN single point with band energies, 2 runs (5 atoms, 1,125 k-points, spin-polarised): 12 s (bands at 264 k-points) and 15 s (bands at 320 k-points) on 16 vCPUs (AMD EPYC).", "BoltzTraP2, band interpolation and Boltzmann transport, 2 runs (5 atoms): 8 s (8 bands, 100 irreducible k-points) and 10 s (7 bands, 264 irreducible k-points) on 4 vCPUs (AMD EPYC).", "Together these used 10 vCPU-minutes."]}}